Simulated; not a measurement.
{"formula": "Ca5Pb3", "space_group": "P6_3mc", "property": "Bader charges", "method": {"name": "r²SCAN, with Bader's analysis of the density", "program": "our DFT code", "known_error": "In our tests on over 100 crystals, our DFT code's and VASP's mean charges of an element differed by 0.01 e in the median, and by about 0.3 e at most, in perchlorates, where our DFT code's match a calculation with all the electrons."}, "notes": ["Sites are numbered by element in the order of the structure's list, and are given only where an element's atoms differ by 0.05 e or more.", "A Bader charge is not an oxidation state: in a salt it's usually smaller, and in an alloy it also counts how the atoms share the space.", "Our own script averages the atoms' charges, and gives any maximum of the density on a bond between two like atoms of a non-metal or metalloid to those atoms.", "The values leave out spin–orbit coupling.", "The remaining notes are on the crystal's structure and ground state.", "The ground state's band edges weren't searched for again with spin–orbit coupling, so its gap with that may be too wide. The ground state's two gaps alone don't show whether spin–orbit coupling has inverted the bands.", "Without spin–orbit coupling, the gap in r²SCAN of a compound of Pb, Bi or Po can be far wider than the real one, as it is in PbTe and Bi₂Te₃."], "structure": {"cell": {"a": 16.299, "c": 6.949}, "sites": [["Ca", "6c", 0.0917, 0.9083, 0], ["Ca", "6c", 0.2447, 0.7553, 0.4702], ["Ca", "6c", 0.4268, 0.5732, 0.9321], ["Ca", "12d", 0.0091, 0.343, 0.2112], ["Pb", "6c", 0.1294, 0.8706, 0.5297], ["Pb", "6c", 0.2029, 0.7971, 0.9244], ["Pb", "6c", 0.4571, 0.5429, 0.4427]], "relaxed_in": "r²SCAN", "starting_structure": "a calculated one from the Materials Cloud three-dimensional crystals database, as copied in the data set Massive Atomic Diversity"}, "values": {"mean_charges_e": {"Ca": 1.33, "Pb": -2.21}, "charges_of_unlike_sites_e": {"Pb1": -2.12, "Pb2": -2.07, "Pb3": -2.45}, "mean_basin_volumes_Å3": {"Ca": 17.5, "Pb": 59.6}}, "ground_state": {"method": "r²SCAN", "program": "our DFT code", "energy_above_hull_meV_per_atom": 15, "magnetic_order": "none"}, "run_times": {"this_property": ["Our DFT code, r²SCAN single point with Bader charges (48 atoms, 54 k-points): 3.0 min on 16 vCPUs (Intel Xeon)."]}}